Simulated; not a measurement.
{"formula": "Ti2Mo4In3C3", "space_group": "C2/c", "property": "orbital make-up of the electronic states", "method": {"name": "r²SCAN, with Löwdin's projections of the states", "program": "our DFT code", "known_error": "In our tests on 61 crystals, our DFT code and VASP agreed within 0.05 eV on a centre and 1 point on a share nine times in ten, but another choice of orbitals often changes a share by 10 to 60% of itself, and typically moves a centre by 0.1 eV, or by 0.3 for an early metal's d and 0.7 for a metal's p."}, "notes": ["Our DFT code projects the states on free atoms' orbitals, made orthogonal by Löwdin's method, and our own script averages over energy, so counts and shares are approximate.", "A shell's centre is the mean energy of the middle 80% of its filled states, over all its element's atoms, and its marks are the means around their 10% and 90% points. Its count includes its share of the bonds, so a formally empty shell has one too.", "Energies are from the Fermi level, and states are counted down to −17 eV. A shell may have gaps between its marks, so its centre is a mean and needn't be a level. Weight in a distant band can pull a mark far out, and the centre too.", "Densities of states are of both spins, and are converged to about 5%, except beside narrow peaks and in dips. Those at the Fermi level are averaged over about 0.1 eV, so beside a steep edge they take in its tail.", "The rest of the states lies in shells that aren't named, such as most elements' outer s, or in no orbital, as between the atoms. Most metals' empty p shells aren't projected on, so their neighbours' counts and shares take in part of that weight.", "These states are calculated without spin–orbit coupling, which would split In 5p."], "structure": {"cell": {"a": 9.357, "b": 5.422, "c": 14.234, "beta": 102.69}, "sites": [["Ti", "8f", 0.0568, 0.0843, 0.917], ["Mo", "8f", 0.1096, 0.4187, 0.0779], ["Mo", "8f", 0.2226, 0.4165, 0.4217], ["In", "4e", 0, 0.5742, 0.25], ["In", "8f", 0.1708, 0.0877, 0.2493], ["C", "4c", 0.25, 0.25, 0], ["C", "8f", 0.0816, 0.2435, 0.5002]], "relaxed_in": "r²SCAN", "starting_structure": "a calculated one from the Open Quantum Materials Database"}, "values": {"filled_shells": {"Ti 3d": {"electrons_per_atom": 2.9, "centre_eV": -2.68, "lower_mark_eV": -7.0, "upper_mark_eV": -0.5}, "Mo 4d": {"electrons_per_atom": 5.2, "centre_eV": -3.26, "lower_mark_eV": -7.5, "upper_mark_eV": -0.6}, "In 5s": {"electrons_per_atom": 1.1, "centre_eV": -6.14, "lower_mark_eV": -9.1, "upper_mark_eV": -2.8}, "In 5p": {"electrons_per_atom": 2.2, "centre_eV": -3.53, "lower_mark_eV": -7.8, "upper_mark_eV": -1.3}, "C 2p": {"electrons_per_atom": 3.2, "centre_eV": -5.05, "lower_mark_eV": -6.4, "upper_mark_eV": -3.3}}, "states_at_the_fermi_level_per_eV_per_atom": 0.47, "mean_states_per_eV_per_atom_in_ranges_from_the_fermi_level": {"−1.5 to 0 eV": 0.44, "−0.3 to 0 eV": 0.47, "0 to 0.3 eV": 0.56, "0 to 1.5 eV": 0.63}, "shares_at_the_fermi_level_percent": {"Mo 4d": 62, "Ti 3d": 20, "In 5p": 7, "C 2p": 5, "In 5s": 3, "the rest": 3}, "states_at_the_fermi_level_per_eV_per_atom_of_its_element": {"Ti 3d": 0.57, "Mo 4d": 0.88, "In 5s": 0.052, "In 5p": 0.14, "C 2p": 0.1}}, "ground_state": {"method": "r²SCAN", "program": "our DFT code", "energy_above_hull_meV_per_atom": 73, "magnetic_order": "none"}, "notes_on_the_results": {"notes": ["Within 1.5 eV of the Fermi level the density of states, per eV and atom and averaged over about 0.1 eV, is highest (0.83) at the upper end of that range. Within 1.5 eV of the Fermi level it is lowest (0.33) at −1.25 eV."]}, "run_times": {"this_property": ["Our DFT code, r²SCAN single point with density of states (24 atoms, 8×8×8 k-mesh, 14×14×14 k-mesh for the density of states): 7.0 min on 16 vCPUs (Intel Xeon)."]}}